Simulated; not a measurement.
{"formula": "Cs3B6H12Se4Br", "space_group": "P6_3mc", "property": "point defect", "of": {"defect": "Se vacancy", "site_is_one_of": [["Se", "2b", "1/3", "2/3", 0.2765], ["Se", "6c", 0.2258, 0.7742, 0.5969]]}, "method": {"name": "HSE06 supercell at one k-point, with the atoms held where r²SCAN left them after a search in PBEsol, and corrected for its size", "program": "VASP 6.6.1, with our DFT code for the band gap and the permittivities, and pydefect 0.10.1 for the correction", "known_error": "Seven anion vacancies' levels were 0.5 eV from measured ones on average."}, "notes": ["Charges from +2 to 0 were calculated, in a supercell of 104 atoms whose images lie 10.7 Å apart. There, at one mean-value k-point, away from Γ, VASP relaxed nine defect structures with PBEsol, and then, with r²SCAN, the best at each charge that the defect held. A relaxation stops, often at its first step in the second functional, once it is predicted to gain under 4 meV more in the first or 8 meV in the second, and that gain is counted. One that runs out of steps may have up to 50 meV left. The size correction (after Kumagai and Oba) uses a static permittivity of 5.4 to 5.9 by axis.", "Only the nearest neighbours are listed, so longer bonds may be left out.", "The remaining notes are on the crystal's structure and ground state.", "The gap in r²SCAN is typically 20 to 30% too narrow, by our tests."], "caution": "Some of these results are doubtful; see the notes after them.", "structure": {"cell": {"a": 10.721, "c": 8.887}, "sites": [["Cs", "6c", 0.1558, 0.8442, 0], ["B", "6c", 0.2308, 0.7692, 0.3657], ["B", "6c", 0.4363, 0.5637, 0.6689], ["H", "6c", 0.4338, 0.5662, 0.8046], ["H", "6c", 0.4963, 0.5037, 0.6174], ["H", "12d", 0.1076, 0.4044, 0.3236], ["Se", "2b", "1/3", "2/3", 0.2765], ["Se", "6c", 0.2258, 0.7742, 0.5969], ["Br", "2a", 0, 0, 0.254]], "relaxed_in": "r²SCAN", "starting_structure": "a calculated one from the Materials Project"}, "values": {"host_band_gap_eV": 5.62, "stable_charges": [1, 0], "further_charges_may_be_stable": true, "transition_levels": [{"charges": "+1/0", "above_valence_band_eV": 0.28, "below_conduction_band_eV": 5.34}]}, "ground_state": {"method": "r²SCAN", "program": "our DFT code", "energy_above_hull_meV_per_atom": 0, "magnetic_order": "none"}, "notes_on_the_results": {"notes": ["VASP then ran HSE06 on two of the defect's structures and on the perfect cell, with the atoms held. Those are the states that were stable in r²SCAN or might become so, and the hybrid hasn't tested any other charge. The valence-band top is the perfect cell's highest level, moved by r²SCAN's step from its k-point to the true top, and the gap of 5.6 eV is HSE06's by our DFT code.", "As the Fermi level rises through the gap, the defect's charge seems to go from +1 to 0. (+1/0) lies 0.28 eV above the valence-band top and 5.34 eV below the conduction-band bottom. No negative state was found to be stable in the gap.", "Counting from the valence-band top, the study from r²SCAN's energies, in the same gap, has (+1/0) at 0.35 eV.", "At a charge of +1, with one unpaired electron and 71% of the atoms' spin on two B, one H atom nearby moves 2.6 Å, into the empty site, and then has 1 B at 1.20 Å, while 2 other H atoms move 1.5 to 2.6 Å. At a charge of 0, one H atom nearby moves 2.5 Å, into the empty site, and then has 2 B at 1.30 to 1.33 Å, while 2 other H atoms move 1.5 to 2.5 Å.", "It didn't settle on every site, so a lower one may have been missed. No run was made at a negative charge, since the search stops where PBEsol shows no level of the defect's own for more electrons, so such a state isn't ruled out.", "The study in r²SCAN has these doubts, which the hybrid hasn't tested. With the Fermi level at the valence-band top, Br on Se's site and a distant vacancy of Br together cost 2.0 eV less, so there this vacancy may turn into such a pair. A separate search, for the crystal's doping limits, found this defect lower, with a formation energy at the valence-band top of 6.42 eV at a charge of −1 and 11.97 eV at −2, though perhaps on another site. So a stable charge or a level may be missing or wrong here.", "In the study in r²SCAN, the last hole at a charge of +1 is bound hardly more deeply, if at all, than one that traps itself in the perfect crystal, which gains 0.59 eV with its self-interaction avoided. So it may belong or pass to the host, and that charge may not be stable. HSE06 often makes so wide a gap too narrow, by a few tenths of an eV or, in the widest, by over 2 eV, so levels may lie further from one edge or both than is given, and one just inside the true gap may be missed."]}, "run_times": {"this_property": ["Our DFT code, r²SCAN single point (52 atoms, 3×3×3 k-mesh): 54 s on 4 vCPUs (Intel Xeon).", "Our DFT code, HSE06 single point with band energies (52 atoms, 12 k-points, bands at 2 k-points): 2.2 min on 32 vCPUs (AMD EPYC).", "Our DFT code, r²SCAN single point with band energies (52 atoms, 36 k-points, bands at 4 k-points): 12 s on 16 vCPUs (AMD EPYC).", "Our DFT code, r²SCAN DFPT Γ-point phonons, permittivity and Born charges with their ground state (52 atoms, 3×3×3 k-mesh, further k-points of its own for the field's response): 4.3 min on 16 vCPUs (Intel Xeon).", "pydefect, finite-size charge corrections, 8 runs: 2 to 3 s each on 4 vCPUs (AMD EPYC), summing to 20 s.", "Its runs, timed or not, include those on the perfect crystal, and the semilocal search for the defect's structures."]}}